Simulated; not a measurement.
{"property": "adsorption energy", "adsorbate": "pyridine", "adsorbate_name": "pyridine", "adsorbate_formula": "C5H5N", "surface": "bare Cu₂O(111)", "series": ["Adsorption of aromatic rings on bare Cu₂O(111), changing the ring", "Adsorption of pyridine on bare oxides, changing the oxide"], "definition": "The energy of the slab with one adsorbate, less those of the relaxed clean slab and the free adsorbate, so that a negative one means binding. It has no zero-point, thermal or spin–orbit term.", "method": "Plane-wave PAW DFT, with a dipole correction and Gaussian smearing of 0.01 eV, extrapolated to none. r²SCAN+rVV10 relaxed the slabs at a cutoff of 570 eV with the Γ point. rev-vdW-DF2, RPBE-D3, HSE06-D3 and ωB97M-V are self-consistent single points on those structures, at 510 eV (570 for ωB97M-V). D3 is the dftd3 library's, with zero damping for RPBE and Becke–Johnson damping for HSE06. The free adsorbate is in a box, at Γ, relaxed from a conformer that the learned potential OrbMol chose. The DFT code's cutoffs are the middle of a smooth edge, and its single points have its search for lower electronic states. The slab's runs have no spin, and that with the adsorbate was tested for a magnetic state.", "slab": "The slab was cut from the bulk crystal, with 4 trilayers, of which the lowest 2 are held. Its back is bare and relaxed. Its cell has 32 O and 64 Cu, and one adsorbate on one side, which is 0.81 per nm².", "search": "The learned potential PET-MAD with D3 and another learned potential proposed poses from 240 starts and 64 further moves. DFT took a few steps in 10 trials, and went on to relax 5. The search was for the whole molecule, and didn't look for its reactions, whose products may lie much lower. Starts were put in contact, so a barrier may lie between the gas and a structure here.", "known_errors": "Against 25 measured energies of small molecules on bare MgO, TiO₂ and ZnO, r²SCAN+rVV10 passed our check. It missed them by 0.12 eV on average (20% of their mean), always binding too strongly, and changes between like cases by 0.08 eV (23%). The other methods' errors in the energies were 9% in rev-vdW-DF2, 17% in RPBE-D3, 24% in HSE06-D3 and 19% in ωB97M-V. In 76 adsorptions of molecules on silicon and, less often, its oxide and nitride, mostly weak ones, the mean differences from our values corrected to CCSD(T) were 8% (0.05 eV) for r²SCAN+rVV10, 10% for rev-vdW-DF2, 12% for ωB97M-V, 15% for RPBE-D3 and 17% for HSE06-D3. In 70 random cases, two searches that were at least as thorough as this one differed by over 0.05 eV in five (by up to 1.2 eV, or about 50%), and in a sixth only one of them found a minimum with the molecule whole. So a lower structure is missed in a few per cent or more. In 25 cases, 1.3 to 2 times the area moved the energy by 0.02 eV on average (1%), and 0.19 at most. In 27 cases on nine crystalline faces, a slab half as thick again moved it by 0.01 eV on average (1%) and 0.08 at most, but on rutile TiO₂(110) the thickness moved it by up to 0.3 eV (12%).", "notes": ["This is the stoichiometric face, whose singly bonded Cu have sunk sideways, 1.6 Å from their sites, and move easily. A face without them may be more stable, and wasn't tried.", "Relaxed again without the adsorbate, the slab ended 0.11 eV below its first form in r²SCAN+rVV10, and the energies count from that lower one. The search was then made again on the lowered slab, and its counts are of that second one."], "adsorption_energy_eV": {"r²SCAN+rVV10": -1.82, "rev-vdW-DF2": -1.67, "RPBE-D3": -1.78, "HSE06-D3": -1.92, "ωB97M-V": -1.92}, "agreement": "The 5 functionals agree on the sign. They span 0.25 eV, or 14% of r²SCAN+rVV10's value.", "log10_of_the_desorption_rate_per_s": {"about": "Only an estimate, which takes the binding energy for the barrier. Its prefactor of 1e16 per second is assumed, and could be off by two or three powers of ten. Each 0.1 eV of error in the energy is about another, and r²SCAN+rVV10 mostly binds too strongly, so the true rate is probably higher, and may lie outside the range. A reaction may come first.", "150 °C": {"r²SCAN+rVV10": -6, "range_over_the_functionals": [-7, -4]}, "300 °C": {"r²SCAN+rVV10": 0, "range_over_the_functionals": [-1, 1]}}, "in_r²SCAN+rVV10": {"geometry": {"about": "A bond here is a distance within 0.4 Å of the sum of two covalent radii, or 0.3 Å with H.", "binding": "Its N is bonded to 1 Cu of the surface.", "bonds_to_the_surface": {"adsorbate N (which had bonds to 2 C) to surface Cu (which had bonds to 1 O)": {"ang": [1.88], "bond_index_ICOBI": [0.39]}}, "height_of_its_lowest_N_over_the_outermost_O_ang": 1.36, "its_most_changed_bonds_free_and_adsorbed_ang": {"C–N": [[1.334, 1.348], [1.334, 1.345]]}, "angles_free_and_adsorbed_deg": {"at its bonded N": [[117.1], [118.5]]}, "largest_move_in_the_slab_but_for_H_ang": {"Cu": 1.17}, "shortest_distance_to_its_periodic_images_ang": 8.49}, "parts_of_the_energy_eV": {"straining_the_slab": 0.49, "straining_the_adsorbate": 0.03, "joining_the_two_in_those_shapes": -2.34}, "rVV10's_term_within_the_whole_eV": -0.31, "bader_charges_e": {"net_on_the_adsorbate's_atoms": 0.1, "at_its_closest_bonds_before_and_after": {"adsorbate N (which had bonds to 2 C)": [-1.24, -1.3], "surface Cu (which had bonds to 1 O)": [0.33, 0.57]}}, "dipole_of_the_free_adsorbate_debye": 2.27, "shift_of_the_vacuum_level_on_adsorption_eV": -1.27, "other_relaxed_structures": [{"binding": "2 of its C are each bonded to 1 Cu of the surface.", "closest_bonds": ["adsorbate C (which had bonds to 2 C and 1 H) to surface Cu (which had bonds to 1 O), 2.10 Å", "adsorbate C (which had bonds to 1 C, 1 H and 1 N) to surface Cu (which had bonds to 1 O), 2.19 Å"], "energy_from_the_same_zero_eV": -1.14}], "structure": {"about": "In Å, from the slab's nearest atom, with z along the outward normal.", "cell_ang": [[11.965, 0.0, 0.0], [-5.982, 10.362, 0.0], [0.0, 0.0, 30.0]], "adsorbate": ["C 0.29 -0.19 4.64", "C -0.78 -0.77 3.99", "C -0.86 -0.70 2.61", "N 0.09 -0.09 1.87", "C 1.13 0.48 2.51", "C 1.27 0.45 3.89", "H 0.37 -0.23 5.72", "H -1.57 -1.27 4.53", "H -1.69 -1.14 2.07", "H 1.88 0.96 1.88", "H 2.13 0.91 4.34"], "nearest_atoms_of_the_slab": ["Cu 0.00 0.00 0.00", "O -3.07 -2.08 0.54", "Cu 3.21 0.25 -0.27", "Cu -1.50 -2.64 -0.16", "Cu 1.36 2.66 -0.24", "Cu -3.24 -0.42 -0.17", "O 3.10 2.08 -0.52", "O 3.25 -1.42 0.40", "O -0.21 3.13 0.54", "Cu 1.76 -2.23 -0.24", "Cu -1.68 2.30 -0.05", "O -0.12 0.14 -1.83", "O 0.22 -3.21 -0.52"]}}, "orbital_levels_from_the_vacuum_eV": {"about": "A thin slab's edges differ from a thick crystal's, and may be those of either face. An empty level within 1.2 eV of the vacuum is left out.", "r²SCAN+rVV10": {"free_adsorbate": {"highest_filled": -6.22, "lowest_empty": -1.66}, "clean_slab_on_the_mesh": {"highest_filled": -5.04, "lowest_empty": -4.18}, "with_the_adsorbate_on_the_mesh": {"highest_filled": -3.77, "lowest_empty": -2.87, "shares_of_those_on_the_adsorbate": [0.0, 0.01]}}, "HSE06": {"free_adsorbate": {"highest_filled": -7.09, "lowest_empty": -1.31}, "clean_slab_on_the_mesh": {"highest_filled": -5.63, "lowest_empty": -3.61}, "with_the_adsorbate_on_the_mesh": {"highest_filled": -4.38, "lowest_empty": -2.3, "shares_of_those_on_the_adsorbate": [0.0, 0.01]}}}, "runs_below": "They are those on the slab with its adsorbate, and any that ran out of memory. The references' had like inputs, and are left out with their warnings. The first steps were stopped after six on purpose, which the DFT code can call a failure.", "run_times": ["relaxations with a learned potential, and not DFT, 2 runs (107 atoms): 23 to 39 s each on one shared H100.", "search for poses with the learned potential PET-MAD-S 1.6.0 and D3, 2 runs (107 atoms): 1,200 to 1,665 s each on 16 vCPUs (AMD EPYC).", "r²SCAN+rVV10 first steps from several poses in the DFT code, 6 runs (107 atoms): 264 to 590 s each on 8 vCPUs (AMD EPYC).", "r²SCAN+rVV10 relaxation, 10 runs (107 atoms): 42 to 495 s each on 8 vCPUs (AMD EPYC).", "r²SCAN+rVV10 single point, 6 runs (107 atoms): 523 to 807 s each on 8 vCPUs (AMD EPYC).", "rev-vdW-DF2 and RPBE single points (107 atoms): 61 s on 8 vCPUs (AMD EPYC).", "HSE06 single point (107 atoms): 18 s on one H200.", "ωB97M-V single point (107 atoms): 34 s on one H200."]}